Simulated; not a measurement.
{"formula": "Ti3Zn2Al2", "space_group": "Immm", "property": "relaxed structure and formation energy", "method": {"name": "r²SCAN", "program": "dft", "known_error": "On alloys and other crystals with few anions or none in our tests, it missed measured formation enthalpies by 0.05 eV per atom and volumes by 1.5% on average. Its competing phases and elements may have used any of our builds. Put on one zero, their energies agreed within 0.13 meV per atom in nine of ten, but about one magnetic run in fifty ended in another state."}, "notes": ["A learned potential took the relaxation's first steps, and DFT finished it. No distortion of lower symmetry was looked for, except any that an order of spins or orbitals brings, so the crystal may be unstable against one.", "The hull is built from a list of measured and predicted phases of these elements, in the same method. Most of those were relaxed by a learned potential and then loosely by DFT, which in a few left the potential's cell as it was.", "In our tests the cohesive energies of 22 transition metals missed by 0.4 eV per atom on average, and a compound carries its elements' errors in proportion.", "The states at the Fermi level are averaged over about 0.1 eV.", "A label such as Ti1 counts that element's sites, in the structure's order.", "The formation energy is relative to ω-Ti (lower in r²SCAN than its usual form), hcp Zn and fcc Al."], "caution": "Some of these results are doubtful; see the notes after them.", "structure": {"cell": {"a": 2.969, "b": 4.165, "c": 17.877}, "sites": [["Ti", "2a", 0, 0, 0], ["Ti", "4j", 0.5, 0, 0.2945], ["Zn", "4i", 0, 0, 0.4328], ["Al", "4j", 0.5, 0, 0.1416]], "relaxed_in": "r²SCAN", "before_relaxation": {"source": "a calculated one from the Alexandria database", "space_group": "Immm", "cell": {"a": 2.981, "b": 4.164, "c": 18.037}, "sites": [["Ti", "2a", 0, 0, 0], ["Ti", "4j", 0.5, 0, 0.2937], ["Zn", "4i", 0, 0, 0.4326], ["Al", "4j", 0.5, 0, 0.1424]]}}, "values": {"formation_energy_eV_per_atom": -0.332, "energy_above_hull_meV_per_atom": 46, "cohesive_energy_eV_per_atom": 3.79, "band_gap_eV": 0.0, "states_at_fermi_level_per_eV_per_atom": 0.52, "unenhanced_sommerfeld_coefficient_mJ_per_K2_per_mol_of_atoms": 1.21, "density_g_per_cm3": 4.93, "volume_Å3_per_atom": 15.79, "magnetic_order": "antiferromagnetic", "kind_of_order_is_decided_in_this_method": true, "net_moment_μB_per_formula_unit": 0.0, "dimensions_of_bonding": 3, "is_polar": false, "nearest_neighbours_Å": {"Zn–Zn": 2.4, "Zn–Al": 2.47, "Ti–Al": 2.73, "Ti–Zn": 2.83}, "neighbours": {"Ti1": "8 Zn at 2.83 Å, 4 Al at 2.93 Å and 2 Ti at 2.97 Å", "Ti2": "5 Al (1 at 2.73 and 4 at 2.80 Å), 2 Zn at 2.88 Å and 6 Ti (2 at 2.97 and 4 at 3.01 Å)", "Zn": "3 Zn (1 at 2.40 and 2 at 2.97 Å), 2 Al at 2.47 Å and 6 Ti (4 at 2.83 and 2 at 2.88 Å)", "Al": "2 Zn at 2.47 Å (115° apart), 7 Ti (1 at 2.73, 4 at 2.80 and 2 at 2.93 Å) and 2 Al at 2.97 Å"}, "lowest_mixture_of_other_formulas": [{"formula": "TiAl", "space_group": "P4/mmm", "share_of_atoms": 0.571, "formation_energy_eV_per_atom": -0.444, "structure_is_from": "the Materials Project"}, {"formula": "TiZn2", "space_group": "P6_3/mmc", "share_of_atoms": 0.429, "formation_energy_eV_per_atom": -0.29, "structure_is_from": "the Materials Project"}], "energy_above_that_mixture_meV_per_atom": 46}, "notes_on_the_results": {"notes": ["Another structure of this formula, one from Alexandria in space group Cmmm, lies 33 meV per atom below the crystal. That structure has a formation energy of −0.365 eV per atom and 15.5 Å³ per atom, and is listed with 7 atoms in its primitive cell. On its own mesh of k-points, that structure's gap is zero in r²SCAN.", "Only some starts reach its moments, and DFT often gives such a metal moments that the real one lacks, so this one's may not be real.", "In its magnetic order, a distortion strains the crystal by up to 1.3% and shifts atoms by up to 0.08 Å, which is averaged out in the structure that is given."]}, "run_times": {"relaxation_and_ground_state": ["The learned potential PET-MAD, first guess at the structure, which DFT may not use (7 atoms): 12 s on 4 vCPUs (AMD EPYC).", "r²SCAN single point, 11 runs (7 atoms): from 9 s (400 k-points, light settings) to 26 s (768 k-points) on 4 vCPUs (Intel Xeon), summing to 2.9 min.", "r²SCAN single point, 6 runs (14 atoms): from 11 s (200 k-points, light settings) to 47 s (480 k-points, spin-polarised) on 16 vCPUs (Intel Xeon), summing to 2.5 min.", "r²SCAN relaxation, 3 runs: from 5 s (7 atoms, 400 k-points, 5 steps) to 1.7 min (14 atoms, 480 k-points, spin-polarised, 9 steps) on 16 vCPUs (Intel Xeon), summing to 1.9 min.", "r²SCAN single point with band energies (14 atoms, 480 k-points, bands at 282 k-points, spin-polarised): 91 s on 16 vCPUs (Intel Xeon).", "Together these used 1.8 vCPU-hours."]}}